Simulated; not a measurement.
{"formula": "Dy2B4O9", "space_group": "P-1", "property": "relaxed structure and formation energy", "method": {"name": "r²SCAN", "program": "our DFT code", "known_error": "On compounds of trivalent lanthanides with 4f in the core in our tests, it missed measured volumes by 1.5% and five formation enthalpies by 0.1 eV per atom on average. Its competing phases and elements may have used any of our builds. Put on one zero, their energies agreed within 0.13 meV per atom in nine of ten, but about one magnetic run in fifty ended in another state."}, "notes": ["A learned potential took the relaxation's first steps, and DFT finished it. No distortion of lower symmetry was looked for, except any that an order of spins or orbitals brings, so the crystal may be unstable against one.", "The hull is built from a list of measured and predicted phases of these elements, in the same method. Most of those were relaxed by a learned potential and then loosely by DFT, which in a few left the potential's cell as it was.", "A label such as Dy1 counts that element's sites, in the structure's order.", "The measured crystal that matches it was made under high pressure, and may be only metastable at normal pressure.", "Our list of phases has no other structure of this formula, so none was compared.", "Dy is calculated as trivalent, with its 4f electrons held in the core, so their moment and levels are left out. Its PAW file is pslibrary's, regenerated with an added f projector that was set by agreement with VASP.", "Holding 4f in the core leaves false steps in formation energy from one lanthanide to the next. In our tests against measurement, and relative to La₂O₃, the sesquioxides in plain r²SCAN are bound too weakly by 0.4 eV for each Pr, 0.25 for Nd and 0.1 for Sm, and too strongly by up to 0.1 for Tb to Er and 0.2 for Tm. Gd's and Lu's, with 4f in the valence, are 0.15 and 0.2 too weak on that scale. The steps are smaller in alloys. The energy above the hull mostly cancels these steps. A frozen 4f shell overstates the lanthanides' contraction. In our r²SCAN tests against measured cells, insulators' volumes were typically 2% too large with Pr or Nd and 1 to 2% too small with Dy to Tm, against 0.5% too large with Y, La or Lu.", "The gap in r²SCAN is usually too narrow, but the 4f levels that are left out, above all Pr's and Tb's, can really lie inside a wide gap, and make the real one narrower still."], "values": {"formation_energy_eV_per_atom": -3.123, "energy_above_hull_meV_per_atom": 17, "band_gap_eV": 6.34, "gap_is_direct": false, "least_direct_gap_eV": 6.41, "density_g_per_cm3": 6.21, "volume_Å3_per_atom": 9.14, "magnetic_order_without_4f_moments": "none", "dimensions_of_bonding": 3, "is_polar": false, "nearest_neighbours_Å": {"B–O": 1.36, "Dy–O": 2.25}, "neighbours": {"Dy1": "10 O at 2.25 to 2.60 Å", "Dy2": "9 O at 2.29 to 2.63 Å", "B1 and B3": "4 O at 1.45 to 1.55 Å", "B2": "4 O at 1.42 to 1.48 Å", "B4": "3 O (2 at 1.36 and 1 at 1.39 Å)", "O1, O2 and O4": "2 B at 1.45 to 1.55 Å (113 to 121° apart) and 2 Dy at 2.39 to 2.60 Å", "O3, O6 and O9": "1 B at 1.36 to 1.47 Å and 3 Dy at 2.25 to 2.57 Å", "O5 and O7": "2 B at 1.36 to 1.48 Å (118 to 123° apart) and 1 Dy at 2.29 to 2.48 Å", "O8": "2 B at 1.39 and 1.50 Å (143° apart) and 2 Dy at 2.53 and 2.63 Å"}, "shortest_distances_of_other_pairs_Å": {"Dy–B": 2.75, "Dy–Dy": 3.7}, "lowest_mixture_of_other_formulas": [{"formula": "DyB3O6", "space_group": "Pnma", "share_of_atoms": 0.667, "formation_energy_eV_per_atom": -3.007, "structure_is_from": "the Materials Project"}, {"formula": "DyBO3", "space_group": "C2/c", "share_of_atoms": 0.333, "formation_energy_eV_per_atom": -3.404, "structure_is_by_analogy": true}], "energy_above_that_mixture_meV_per_atom": 17}, "structure": {"cell": {"a": 6.132, "b": 6.394, "c": 7.46, "alpha": 102.54, "beta": 97.26, "gamma": 102.51}, "sites": [["Dy", "2i", 0.0489, 0.0912, 0.2862], ["Dy", "2i", 0.387, 0.6764, 0.3586], ["B", "2i", 0.1251, 0.3562, 0.6506], ["B", "2i", 0.1611, 0.6819, 0.9264], ["B", "2i", 0.2318, 0.334, 0.9808], ["B", "2i", 0.4957, 0.1464, 0.1909], ["O", "2i", 0.0046, 0.79, 0.0205], ["O", "2i", 0.0373, 0.5368, 0.7479], ["O", "2i", 0.0805, 0.8183, 0.4458], ["O", "2i", 0.2635, 0.2628, 0.7887], ["O", "2i", 0.275, 0.5722, 0.0402], ["O", "2i", 0.2798, 0.4066, 0.5235], ["O", "2i", 0.3114, 0.8688, 0.8782], ["O", "2i", 0.3623, 0.2838, 0.1439], ["O", "2i", 0.4315, 0.045, 0.3254]], "relaxed_in": "r²SCAN", "before_relaxation": {"source": "a measured one from the Crystallography Open Database", "space_group": "P-1", "cell": {"a": 6.162, "b": 6.428, "c": 7.485, "alpha": 102.54, "beta": 97.08, "gamma": 102.45}, "sites": [["Dy", "2i", 0.0474, 0.0912, 0.2851], ["Dy", "2i", 0.388, 0.6776, 0.3597], ["B", "2i", 0.1259, 0.3581, 0.6516], ["B", "2i", 0.1616, 0.6813, 0.9268], ["B", "2i", 0.2326, 0.3356, 0.9812], ["B", "2i", 0.4951, 0.1463, 0.1879], ["O", "2i", 0.0038, 0.7889, 0.02], ["O", "2i", 0.0397, 0.5387, 0.7483], ["O", "2i", 0.0794, 0.8165, 0.4446], ["O", "2i", 0.2644, 0.2647, 0.7891], ["O", "2i", 0.2733, 0.5717, 0.0409], ["O", "2i", 0.2796, 0.4067, 0.5233], ["O", "2i", 0.3126, 0.8691, 0.8817], ["O", "2i", 0.3626, 0.2844, 0.1426], ["O", "2i", 0.4332, 0.0459, 0.3236]]}}, "measured": ["Measured at an unlisted temperature: a = 6.162 Å, b = 6.428 Å, c = 7.485 Å, α = 102.54°, β = 97.08° and γ = 102.45° (Journal of Solid State Chemistry, 2003; COD 1511729). That crystal was made under high pressure. The relaxed volume is 1.4% smaller. In the measured cell, the relaxed fractional coordinates put every atom within 0.03 Å of its measured place."], "notes_on_the_results": {"notes": ["Through its 10 O, Dy1 shares faces with 1 Dy and 1 B, edges with 4 Dy and 5 B, and corners with 2 Dy and 3 B. Through its 9 O, Dy2 shares a face with 1 Dy, edges with 4 Dy and 3 B, and corners with 2 Dy and 7 B. Through its 3 to 4 O, each B shares a face with 0 to 1 Dy, edges with 0 to 4 Dy, and corners with 1 to 4 Dy and 2 to 4 B (B–O–B 113 to 143°).", "The formation energy is relative to hcp Dy (taken without spin, though weak 5d moments would lower that metal by about 20 meV per atom in r²SCAN with 4f frozen), α-rhombohedral B and O₂ molecules.", "The relaxed crystal is itself among the listed phases, one from the Materials Project, and the Materials Project or the COD lists a sample in its space group.", "No moments survive from a start with parallel spins.", "The band gap is indirect, from the zone-boundary point k = (0, 0.5, −0.5) to a point near k = (0.43, 0.29, −0.49). The least direct gap lies at a point near k = (−0.43, 0.53, 0.17). Here k is in the reciprocal axes of the conventional cell."]}, "run_times": {"relaxation_and_ground_state": ["The learned potential PET-OMat, first guess at the structure, which DFT may not use (30 atoms): 16 s on 4 vCPUs (AMD EPYC).", "Our DFT code, r²SCAN single point, 2 runs (30 atoms): 9 s (36 k-points, spin-polarised) and 18 s (144 k-points) on 16 vCPUs (AMD EPYC).", "Our DFT code, r²SCAN relaxation (30 atoms, 36 k-points, 6 steps): 11 s on 16 vCPUs (AMD EPYC).", "Our DFT code, r²SCAN single point with band energies, 3 runs (30 atoms, 36 k-points): from 9 s (bands at 30 k-points) to 19 s (bands at 181 k-points) on 16 vCPUs (AMD EPYC), summing to 41 s.", "Together these used 22 vCPU-minutes."]}}